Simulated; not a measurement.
{"formula": "Sr2TaMoO6", "space_group": "Fm-3m", "property": "dielectric response", "method": {"name": "r²SCAN+U (U = 2.7 eV on Mo) finite displacements for the vibrations and the Born charges, by forces and Berry phases, and HSE06 perturbation theory for the electronic permittivity, at 0 K, in its magnetic order and averaged over that order's domains", "program": "dft", "known_error": "In our tests of this method on magnetic insulators in which HSE06 gave a value, most of them with a U, the electronic permittivity was typically 5% from the measured one (12 crystals, whose mean errors reached 10%), and the static one typically 7% (15, many measured at room temperature, whose mean errors reached 21%), but no tested crystal had a moment on a 4d or 5d metal."}, "notes": ["Perturbation theory here doesn't take r²SCAN with spin, so the electronic permittivity is HSE06's, on the same structure.", "The indices and the reflectance, at normal incidence, hold well below the gap and above the vibrations, and the polarisability is by Clausius and Mossotti's relation.", "Tensors have x along a and y in the plane of a and b, and a Born tensor is that of the atom at its site's listed position, with a row for each direction of the field.", "The listed frequencies are harmonic, at Γ and transverse, with each degenerate set given once, and a negative one is imaginary. Stability away from Γ wasn't calculated.", "The values leave out spin–orbit coupling.", "The remaining notes are on the crystal's structure and ground state.", "The gap in r²SCAN+U may be too narrow, but a U on Mo or W can also open a gap in a crystal that is really a metal.", "r²SCAN+U can choose the wrong magnetic order, or give one to a crystal that really has none."], "caution": "Some of these results are doubtful; see the notes after them.", "values": {"static_permittivity": null, "electronic_permittivity": 5.29, "ionic_permittivity": null, "refractive_index": 2.3, "principal_refractive_indices": [2.299, 2.299, 2.299], "birefringence": 0.0, "reflectance_below_the_gap": 0.155, "electronic_polarisability_Å3_per_formula_unit": 18.7, "static_permittivity_tensor": null, "electronic_permittivity_tensor": [[5.29, 0, 0], [0, 5.29, 0], [0, 0, 5.29]], "born_charges_e": [{"site": "Sr", "mean": 2.62}, {"site": "Ta", "mean": 7.49}, {"site": "Mo", "mean": 3.37}, {"site": "O", "mean": -2.68, "tensor": [[-4.8, 0, 0], [0, -1.63, 0], [0, 0, -1.63]]}], "infrared_active_frequencies_cm-1": [85, 268, 308, 612], "permittivity_that_each_adds": null, "other_optical_frequencies_cm-1": [-149, 98, 237, 385, 704, 866], "highest_polar_longitudinal_frequency_cm-1": 771}, "structure": {"cell": {"a": 8.101}, "sites": [["Sr", "8c", 0.25, 0.25, 0.25], ["Ta", "4a", 0, 0, 0], ["Mo", "4b", 0.5, 0.5, 0.5], ["O", "24e", 0.2433, 0, 0]], "relaxed_in": "r²SCAN+U (U = 2.7 eV on Mo)", "starting_structure": "a calculated one from the Alexandria database"}, "ground_state": {"method": "r²SCAN+U", "program": "dft", "energy_above_hull_meV_per_atom": 22, "magnetic_order": "antiferromagnetic"}, "notes_on_the_results": {"notes": ["The static permittivity is too unsure to count as a result. A vibration at Γ is imaginary, at 149i cm⁻¹, so in r²SCAN+U the crystal would distort, unless zero-point motion or heat holds it. The ions' response holds only at a minimum. Moving the atoms along the vibration at 149i cm⁻¹ would lower the space group to I4/m, R-3 or C2/m, or further, depending on how its components are combined. As calculated, the static permittivity would be 33.9.", "The lowest optical vibration's kinetic energy is 100% O, and the highest one's 100% O.", "The structure's symmetry forbids piezoelectricity.", "For comparison, the crystal was relaxed again and calculated wholly in PBEsol, with a U of 4.38 eV on Mo. Its volume there is 1.2% smaller. Its gap on the k-mesh is then 1.47 eV. That gives a mean electronic permittivity of 5.56 and no firm static one, with the lowest vibration at 155i cm⁻¹. That relaxation, and any run in PBEsol with phonons or Berry phases, count in this record's times, but not in its values.", "The remaining notes are on the crystal's structure and ground state.", "The crystal lies 22 meV per atom above another structure of this formula, one from Alexandria in space group P2_1/c."]}, "run_times": {"this_property": ["r²SCAN+U finite-difference Γ-point phonons with their ground state (20 atoms, 64 k-points, spin-polarised): 54 s on 16 vCPUs (AMD EPYC).", "r²SCAN+U single point with Berry-phase polarisation, 5 runs (20 atoms, 100 k-points, spin-polarised): 9 to 18 s each on 4 vCPUs (AMD EPYC), summing to 79 s.", "r²SCAN+U single point with Berry-phase polarisation, 8 runs (20 atoms, 100 k-points, spin-polarised): 9 to 53 s each on 16 vCPUs, summing to 2.3 min.", "HSE06 single point (20 atoms, 3×3×3 k-mesh, spin-polarised): 11 s on 16 vCPUs (AMD EPYC).", "HSE06 DFPT permittivity and Born charges with their ground state (20 atoms, 3×3×3 k-mesh, further k-points of its own for the field's response, spin-polarised): 96 s on 32 vCPUs (AMD EPYC).", "PBEsol+U single point, 2 runs (20 atoms, spin-polarised): 5 s (36 k-points) and 8 s (150 k-points) on 4 vCPUs (AMD EPYC).", "PBEsol+U relaxation (20 atoms, 36 k-points, spin-polarised, 5 steps): 8 s on 4 vCPUs (AMD EPYC).", "PBEsol+U single point with band energies (20 atoms, 150 k-points, bands at 45 k-points, spin-polarised): 26 s on 16 vCPUs (Intel Xeon).", "PBEsol+U single point with band energies (20 atoms, 150 k-points, bands at 14 k-points, spin-polarised): 11 s on 4 vCPUs (AMD EPYC).", "PBEsol+U DFPT Γ-point phonons, permittivity and Born charges with their ground state (20 atoms, 64 k-points, further k-points of its own for the field's response, spin-polarised): 89 s on 16 vCPUs (Intel Xeon).", "Together these used 2.4 vCPU-hours."]}}